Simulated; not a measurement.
{"formula": "SrCd(SeO3)2", "space_group": "P2_1/c", "property": "spin–orbit splittings at the band edges", "method": {"name": "r²SCAN with spin–orbit coupling", "program": "dft", "known_error": "In our tests on 11 semiconductors with no atom heavier than tellurium, r²SCAN's split-off energies were typically 5% under the measured ones (in Carrier and Wei, arXiv:cond-mat/0403409), while its gaps are usually too narrow, and its spin splittings have had only one test against measurement (Sakano et al., arXiv:1205.3005)."}, "notes": ["The bands, and so the gap, were made self-consistent with spin–orbit coupling, with no atom moved.", "The crystal has an inversion, which with time reversal keeps every level twofold, so no band's spins are split.", "Coordinates of k are in the reciprocal axes of the conventional cell.", "The remaining notes are on the crystal's structure and ground state.", "The gap in r²SCAN is typically 20 to 30% too narrow, by our tests."], "structure": {"cell": {"a": 4.513, "b": 15.142, "c": 10.441, "beta": 112.95}, "sites": [["Sr", "4e", 0.2095, 0.1167, 0.4686], ["Cd", "4e", 0.0303, 0.1484, 0.8001], ["Se", "4e", 0.1352, 0.7024, 0.4205], ["Se", "4e", 0.4479, 0.0064, 0.2235], ["O", "4e", 0.0672, 0.001, 0.218], ["O", "4e", 0.0807, 0.2041, 0.254], ["O", "4e", 0.157, 0.202, 0.0138], ["O", "4e", 0.2246, 0.6869, 0.9378], ["O", "4e", 0.3444, 0.534, 0.107], ["O", "4e", 0.4833, 0.1067, 0.7684]], "relaxed_in": "r²SCAN", "starting_structure": "a measured one from the Crystallography Open Database"}, "values": {"r²SCAN_gap_without_the_coupling_eV": 4.74, "r²SCAN_gap_with_the_coupling_eV": 4.73, "valence_top_at": "near k = (0.5, 0.33, 0)", "conduction_bottom_at": "near k = (0.33, 0, −0.79)", "valence_spin_splitting_meV": 0, "valence_spin_splitting_coefficient_α_eV_Å": 0, "conduction_spin_splitting_meV": 0, "conduction_spin_splitting_coefficient_α_eV_Å": 0}, "ground_state": {"method": "r²SCAN", "program": "dft", "energy_above_hull_meV_per_atom": 0, "magnetic_order": "none"}, "notes_on_the_results": {"notes": ["Without the coupling, neither edge is a threefold level that lies clear of the other bands, so no split-off energy is given."]}, "run_times": {"this_property": ["r²SCAN+SOC single point with band energies (40 atoms, 16 k-points, with a search for the band edges over many further k-points): 75 s on 16 vCPUs (Intel Xeon)."]}}